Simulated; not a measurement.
{"formula": "Sr2RhAu", "space_group": "Amm2", "property": "optical response and colour of a metal", "method": {"name": "r²SCAN", "program": "dft", "known_error": "In our tests on 21 metals, its reflectance near 633 nm missed the measured one by 4 percentage points in the median, but by 19 to 28 in copper, TiN and AuAl₂, and in an earlier test by 38 in VN."}, "notes": ["The spectrum is that of independent particles, without local fields or spin–orbit coupling. The free electrons' damping isn't calculated, but taken as 0.1 eV. The transitions between bands are smeared by 0.1 eV, and their lifetimes, which would smooth peaks and dips, are left out.", "A reflectance is a flat surface's at normal incidence, and the colour is that of its mirror reflection in daylight. They and ε are means over polarisations. The film is free-standing and has that mean ε, and the sunlight is AM1.5G. The sphere is far smaller than the wavelength, and a value for a range is a mean over photon energy. The dip is the lowest clear local minimum from 390 to 750 nm, and its place is only rough.", "r²SCAN puts the filled d bands of Au too high, so any transitions from them begin too low, in a true metal by some tenths of an eV.", "The lowest plasmon is taken as the first energy at which ε₁ rises through zero with an ε₂ under 2, or under 5 if that zero is sharp. The strongest peak of energy loss can lie far higher."], "values": {"unscreened_plasma_energy_of_free_electrons_eV": 1.7, "least_unscreened_plasma_energy_over_polarisations_eV": 1.39, "polarisation_of_plasmon_and_onset": "along a", "lowest_plasmon_eV": 5.78, "interband_onset_eV": null, "reflectance_percent": {"450 nm": 48, "550 nm": 52, "633 nm": 49, "650 nm": 49}, "permittivity_at_633_nm": {"ε1": 0.48, "ε2": 17}, "dip_in_reflectance": {"wavelength_nm": 660, "reflectance_percent": 49}, "interband_ε2": {"0.5 eV": 40, "0.75 eV": 36, "1 eV": 26, "1.25 eV": 20, "1.5 eV": 19, "2 eV": 17, "3 eV": 9.8, "5 eV": 3.5}, "colour_CIELAB": {"L*": 77, "a*": 0, "b*": 3, "C*": 3}, "sunlight_absorbed_by_an_opaque_piece_percent": 49, "daylight_through_a_10_nm_film_percent": 33, "width_of_hyperbolic_range_eV": 0.0, "absorption_of_a_small_sphere_in_water_um2_per_um3": {"400 to 700 nm": 21, "700 to 1350 nm": 6.2}, "mean_interband_ε2_from_800_to_2500_nm": 28}, "structure": {"cell": {"a": 4.499, "b": 4.349, "c": 11.25}, "sites": [["Sr", "2a", 0, 0, 0], ["Sr", "2b", 0.5, 0, 0.2822], ["Rh", "2a", 0, 0, 0.708], ["Au", "2b", 0.5, 0, 0.5741]], "relaxed_in": "r²SCAN", "starting_structure": "a calculated one from the Alexandria database"}, "ground_state": {"method": "r²SCAN", "program": "dft", "energy_above_hull_meV_per_atom": 45, "magnetic_order": "none"}, "notes_on_the_results": {"notes": ["The free electrons' plasma energy is 1.70 eV (2.0 along a, 1.4 along b and 1.6 along c). The plasmon is given for light polarised along a, where the crystal conducts best. That polarisation's ε₁ first rises through zero at 0.21 eV, but with an ε₂ of 139 that is too damped to count as a plasmon. The lowest zero that is sharp, or has little loss, is the plasmon at 5.78 eV. By axis, the lowest plasmons are: 5.78 eV (a zero at 0.21 eV is too damped) along a, none under 8 eV (a zero at 0.17 eV is too damped) along b and 7.89 eV (a zero at 0.19 eV is too damped) along c.", "Up to 8 eV, the mean ε₂ of the transitions between bands has a local peak of 3.5 at 6.6 eV. For light polarised along a, the ε₂ of the transitions between bands is already over 1 at 0.3 eV, the lowest energy that is looked at, so no onset is given. A clear window, in which it stays under 1 just above the plasmon, is looked for only where the plasmon lies under 5 eV.", "At 633 nm, by axis, ε is −4.5 + 23i along a, 1.1 + 14i along b and 4.8 + 14i along c. Depending on the polarisation, it reflects 60% along a, 46% along b and 43% along c, a contrast of 16 points by the unrounded values.", "Between 0.5 and 5 eV, a small sphere of it in water absorbs with its most prominent peak at 4.48 eV, where its cross-section for each volume is 93 μm² per μm³ and ε is −2.1 + 2.6i for the polarisation that absorbs most. The sphere's plasmon needs ε₁ near −3.5 and a small ε₂.", "From 0.88 eV to 3.01 eV, ε₁ is negative for one polarisation and positive for another, and that is the widest of several such stretches. But to count as hyperbolic it has to be larger in size than ε₂ in both, and no such range is 0.05 eV wide. Within that stretch it comes nearest at 1.48 eV, where ε is −9.1 + 25i along a, 10 + 21i along b and 6.2 + 13i along c."]}, "run_times": {"this_property": ["r²SCAN single point with independent-particle optics (4 atoms, 560 k-points, 140-point k-mesh for the optics, 75 bands, k·p interpolation between the k-points): 53 s on 4 vCPUs (Intel Xeon)."]}}